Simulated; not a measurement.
{"material": "amorphous SiO₂/largely crystalline HfO₂ with an oxide layer of 75% Y and 25% Ta", "family": "dipole layers between amorphous silica and largely crystalline hafnia", "design": {"dopant": "Y", "codopant": "Ta", "share": 25}, "added_cations_1e14_per_cm2": {"Ta": 1.81, "Y": 5.44}, "method": "Learned potentials made this structure. NEP89 quenched the two films, and PET-MAD relaxed them, and then, with every mass set to 25 u, melted the middle of the stack at 5000 K, held it at 3200 K for 4.5 ps, cooled it to 1400 K in 9 ps and then to 100 K, and relaxed it. r²SCAN at 500 eV (PAW, Γ point, dipole correction) then relaxed it for up to 12 steps, towards 0.12 eV/Å. Atoms tagged 0 stayed where the potentials put them, and those tagged 2 moved as one body. The undoped stacks' and crystalline oxides' values were calculated beforehand in the DFT code, with the same PAW files. A threshold shift is the vacuum step of a blank, which is the same stack with a layer of HfO₂, less this stack's.", "check_against_measurements": "This method missed its check: for six elements, differences between mean shifts were 0.32 V off, where 0.25 was allowed and predicting no change gives 0.44. That supports a large change's direction, and not its size. The other quantities are unchecked. Measured with Y alone, in other stacks: −0.14 V for 0.1 nm of its oxide, and −0.22 V for 0.7 nm (Zheng et al., IEEE Transactions on Electron Devices, 2022).", "limits": "There is no silicon channel, gate metal or fixed charge, and the layer was put at the interface by hand. The potentials have no explicit long-range electrostatics. PET-MAD's energies favour large dipoles more than r²SCAN's do, so it probably exaggerates differences between layers. The slab's free faces can set its gap. The melt's height is fixed by an assumed volume for each oxide, which the added thickness mostly repeats.", "note": "This is one small glass. Its step scatters from glass to glass by 0.6 to 1.2 V, depending on the layer, so only the mean of many is a prediction. A state's shares are as the DFT code divides it among the atoms, and another division would give other shares.", "zero_of_the_shifts": "The blank only adds HfO₂ to HfO₂, which should shift nothing, yet its vacuum step lies 0.26 ± 0.05 V from that of the stack with no layer, for an unknown cause. So the zero of these shifts is unsure by about that much, and those from the blank were mostly more negative than the measured ones. This layer's mean shift is negative from the blank and positive from the stack with no layer, so the calculation doesn't show which way it moves a threshold.", "threshold_shift_of_all_cells_V": {"mean": -0.205, "standard_error": 0.072, "cells": 128, "mean_from_the_stack_with_no_layer": 0.06}, "r2SCAN": {"vacuum_step_hafnia_less_silica_eV": -0.621, "slab_gap_eV": 3.735, "highest_filled_state_shares": {"O": 0.95, "Si": 0.0, "Hf": 0.05, "Y": 0.0, "Ta": 0.0}, "lowest_empty_state_shares": {"O": 0.44, "Si": 0.01, "Hf": 0.24, "Y": 0.06, "Ta": 0.25}, "threshold_shift_V": -0.295, "largest_force_left_eV_per_angstrom": 0.116, "dopants": {"Ta": {"effective_coordination_number": 4.52, "oxygen_bond_angstrom": 1.923, "share_of_its_oxygens_on_Si": 0.4, "share_of_its_oxygens_on_Hf": 0.3}, "Y": {"effective_coordination_number": 5.57, "oxygen_bond_angstrom": 2.282, "share_of_its_oxygens_on_Si": 0.52, "share_of_its_oxygens_on_Hf": 0.44}}, "Si_O_Si_bridges": 38, "oxygens_on_one_Si": 20, "O_O_bonds": 0}, "structure_from_the_learned_potentials": {"cell_angstrom": [10.5, 10.5, 30.0], "elements": "O O O O O O O O O O Si O O Si O Si O Si Si Si O O Si O Si Si O O O O O O O O O Si Si Si Si O O O O Si Si Si Si O O O O O O Si O Si Si Si O Si Si O O O Si O O O O O O O O O Hf O O Hf O O O O Hf Hf O Hf Hf O O O O O O O Hf Hf Hf O O O Hf O O O O Hf O O O O O Hf Hf O O O O Hf O O O Hf Hf O O Hf Hf O O O Hf O Hf O O Hf Hf O Hf O Hf O O O Y Ta O O O O O O O O O O O Y O Y Ta Y Y O Y O", "tags": "1111110101100110011011001100011111101000000011001010110101000101010000002122121222221111211211111221122111122212122222112121221122222111112122111111111111111111111111", "positions_angstrom": [[9.731, 4.667, 16.344], [4.638, 6.37, 13.267], [9.268, 9.909, 10.956], [1.244, 0.455, 10.339], [10.139, 7.061, 17.585], [0.344, 3.61, 14.133], [4.453, 9.65, 7.066], [9.726, 8.177, 12.921], [8.537, 1.467, 6.617], [5.44, 7.968, 11.056], [3.507, 5.836, 12.21], [7.376, 3.233, 5.304], [0.946, 4.693, 7.306], [3.778, 2.734, 12.531], [5.748, 0.091, 10.872], [6.876, 3.673, 9.228], [5.668, 2.308, 6.829], [5.61, 9.368, 11.889], [1.713, 2.015, 10.548], [7.638, 4.477, 6.345], [7.73, 4.494, 10.326], [6.947, 2.109, 9.71], [7.037, 1.801, 6.089], [3.736, 7.984, 9.125], [1.004, 2.319, 13.36], [10.345, 10.267, 9.824], [4.227, 7.091, 6.718], [0.634, 2.072, 6.897], [2.06, 8.692, 7.199], [7.132, 8.991, 12.476], [2.098, 6.51, 12.733], [3.98, 5.942, 10.666], [8.704, 0.162, 13.357], [0.789, 2.578, 11.775], [8.389, 2.77, 14.753], [10.15, 5.696, 7.33], [9.625, 1.279, 19.907], [1.544, 3.213, 7.635], [5.978, 0.838, 9.476], [6.539, 0.26, 5.712], [0.088, 8.867, 9.032], [5.784, 6.479, 8.694], [7.687, 3.846, 7.843], [4.573, 2.698, 7.955], [9.736, 3.41, 15.345], [4.809, 7.066, 9.87], [0.469, 8.68, 7.45], [9.09, 5.178, 6.204], [3.365, 4.263, 12.422], [5.279, 3.87, 8.87], [5.18, 2.393, 13.198], [10.352, 9.984, 6.674], [3.249, 2.021, 11.146], [8.745, 9.416, 12.388], [9.738, 0.863, 8.804], [3.762, 1.451, 16.791], [5.798, 6.813, 7.087], [8.879, 5.724, 10.381], [4.536, 1.378, 8.911], [9.944, 0.983, 7.204], [3.575, 8.362, 7.536], [8.013, 6.869, 11.087], [6.461, 5.6, 6.258], [0.621, 0.873, 13.937], [6.073, 9.755, 6.929], [2.644, 2.219, 13.627], [9.519, 5.755, 8.823], [6.605, 8.215, 6.777], [3.15, 3.108, 7.294], [6.627, 10.364, 8.344], [1.504, 2.949, 9.223], [10.481, 7.232, 6.932], [4.645, 1.293, 22.878], [2.314, 8.86, 15.465], [1.143, 8.014, 24.268], [1.14, 9.268, 22.685], [8.581, 2.386, 20.327], [6.392, 5.43, 23.168], [4.516, 2.876, 16.517], [1.145, 6.543, 22.88], [6.391, 4.055, 24.638], [8.139, 9.27, 22.685], [9.892, 5.431, 23.168], [4.644, 2.763, 24.27], [1.249, 7.86, 20.15], [1.412, 3.837, 20.386], [9.74, 6.735, 19.599], [9.855, 5.131, 21.013], [8.142, 6.546, 22.878], [0.764, 6.509, 15.026], [4.742, 6.7, 16.291], [1.146, 4.017, 22.688], [4.61, 7.749, 19.828], [6.225, 10.326, 20.941], [2.929, 6.828, 19.487], [1.273, 9.792, 20.517], [0.977, 1.531, 17.786], [2.894, 1.615, 24.696], [2.892, 4.056, 24.646], [3.089, 2.866, 20.528], [8.049, 4.238, 20.529], [9.888, 1.616, 24.695], [2.894, 6.866, 24.696], [6.36, 5.189, 21.025], [8.382, 7.976, 20.128], [9.212, 0.583, 15.178], [4.269, 5.12, 18.717], [6.392, 9.306, 24.643], [8.143, 1.298, 22.87], [4.643, 6.545, 22.876], [3.021, 0.052, 20.938], [9.89, 0.18, 23.169], [4.649, 4.13, 20.571], [6.391, 6.864, 24.695], [9.892, 6.866, 24.694], [4.648, 9.269, 22.683], [4.64, 4.018, 22.687], [2.892, 0.18, 23.168], [6.982, 7.884, 17.851], [3.478, 1.252, 18.352], [1.142, 1.293, 22.885], [4.774, 0.833, 19.961], [4.644, 8.014, 24.268], [9.886, 0.028, 20.937], [2.893, 9.307, 24.637], [8.142, 2.764, 24.264], [0.942, 8.599, 16.936], [5.741, 2.615, 19.984], [8.142, 4.022, 22.682], [6.397, 1.613, 24.693], [8.142, 8.015, 24.269], [9.891, 4.058, 24.639], [6.395, 0.178, 23.167], [2.905, 5.394, 20.992], [10.271, 2.112, 16.208], [1.065, 5.309, 17.112], [6.445, 8.629, 19.691], [8.399, 5.354, 18.898], [1.142, 2.766, 24.272], [1.319, 9.937, 18.422], [2.893, 5.428, 23.173], [9.887, 9.308, 24.64], [5.62, 10.107, 18.514], [9.995, 9.533, 16.048], [2.996, 6.873, 14.872], [4.624, 4.951, 16.848], [7.326, 0.5, 15.821], [10.156, 5.57, 11.472], [7.109, 7.651, 15.079], [1.358, 3.463, 18.053], [2.83, 4.908, 16.049], [4.607, 0.45, 15.795], [4.522, 9.582, 13.043], [2.288, 7.049, 17.534], [0.684, 1.906, 19.976], [1.12, 5.513, 19.184], [8.814, 5.777, 13.893], [6.93, 6.783, 13.067], [9.577, 0.9, 18.363], [6.155, 9.23, 16.372], [10.398, 6.421, 13.217], [7.955, 6.315, 16.592], [2.889, 0.047, 14.281], [6.401, 4.566, 16.236], [6.257, 2.332, 15.115], [2.259, 1.246, 16.189]]}, "structure_after_r2SCAN": {"cell_angstrom": [10.5, 10.5, 30.0], "elements": "O O O O O O O O O O Si O O Si O Si O Si Si Si O O Si O Si Si O O O O O O O O O Si Si Si Si O O O O Si Si Si Si O O O O O O Si O Si Si Si O Si Si O O O Si O O O O O O O O O Hf O O Hf O O O O Hf Hf O Hf Hf O O O O O O O Hf Hf Hf O O O Hf O O O O Hf O O O O O Hf Hf O O O O Hf O O O Hf Hf O O Hf Hf O O O Hf O Hf O O Hf Hf O Hf O Hf O O O Y Ta O O O O O O O O O O O Y O Y Ta Y Y O Y O", "tags": "1111110101100110011011001100011111101000000011001010110101000101010000002122121222221111211211111221122111122212122222112121221122222111112122111111111111111111111111", "positions_angstrom": [[9.675, 4.539, 16.204], [4.589, 6.236, 13.151], [9.228, 9.891, 10.921], [1.236, 0.403, 10.308], [10.082, 6.912, 17.388], [0.301, 3.52, 14.039], [4.453, 9.65, 7.066], [9.752, 8.164, 12.87], [8.537, 1.467, 6.617], [5.441, 7.88, 11.045], [3.441, 5.744, 12.096], [7.376, 3.233, 5.304], [0.946, 4.693, 7.306], [3.736, 2.662, 12.452], [5.75, 0.036, 10.841], [6.876, 3.673, 9.228], [5.668, 2.308, 6.829], [5.614, 9.304, 11.845], [1.693, 1.964, 10.505], [7.638, 4.477, 6.345], [7.705, 4.508, 10.328], [6.946, 2.11, 9.716], [7.037, 1.801, 6.089], [3.736, 7.984, 9.125], [0.971, 2.234, 13.276], [10.32, 10.253, 9.816], [4.227, 7.091, 6.718], [0.634, 2.072, 6.897], [2.06, 8.692, 7.199], [7.124, 8.913, 12.418], [2.053, 6.439, 12.618], [3.924, 5.884, 10.561], [8.63, 0.123, 13.293], [0.756, 2.534, 11.703], [8.324, 2.658, 14.618], [10.15, 5.696, 7.33], [9.502, 1.08, 19.63], [1.544, 3.213, 7.635], [5.978, 0.838, 9.476], [6.539, 0.26, 5.712], [0.088, 8.867, 9.032], [5.784, 6.479, 8.694], [7.687, 3.846, 7.843], [4.573, 2.698, 7.955], [9.664, 3.287, 15.207], [4.782, 7.031, 9.846], [0.469, 8.68, 7.45], [9.09, 5.178, 6.204], [3.284, 4.172, 12.264], [5.279, 3.87, 8.87], [5.157, 2.363, 13.081], [10.352, 9.984, 6.674], [3.221, 1.901, 11.095], [8.722, 9.364, 12.346], [9.738, 0.863, 8.804], [3.709, 1.314, 16.61], [5.798, 6.813, 7.087], [8.892, 5.698, 10.361], [4.536, 1.378, 8.911], [9.944, 0.983, 7.204], [3.575, 8.362, 7.536], [8.075, 6.881, 11.047], [6.461, 5.6, 6.258], [0.584, 0.773, 13.8], [6.073, 9.755, 6.929], [2.611, 2.161, 13.555], [9.519, 5.755, 8.823], [6.605, 8.215, 6.777], [3.15, 3.108, 7.294], [6.627, 10.364, 8.344], [1.504, 2.949, 9.223], [10.481, 7.232, 6.932], [4.585, 1.053, 22.616], [2.266, 8.751, 15.302], [1.082, 7.774, 24.005], [1.08, 9.028, 22.422], [8.372, 2.119, 20.006], [6.331, 5.189, 22.905], [4.486, 2.731, 16.389], [1.085, 6.302, 22.618], [6.331, 3.815, 24.375], [8.078, 9.03, 22.422], [9.832, 5.191, 22.905], [4.584, 2.522, 24.007], [1.204, 7.657, 19.9], [1.332, 3.683, 20.159], [9.69, 6.525, 19.375], [9.814, 4.873, 20.754], [8.082, 6.305, 22.615], [0.747, 6.38, 14.905], [4.722, 6.592, 16.151], [1.085, 3.777, 22.425], [4.582, 7.528, 19.616], [6.177, 10.131, 20.699], [2.899, 6.637, 19.251], [1.189, 9.568, 20.287], [0.954, 1.387, 17.597], [2.834, 1.375, 24.433], [2.832, 3.816, 24.384], [2.987, 2.669, 20.317], [7.985, 4.005, 20.268], [9.827, 1.376, 24.432], [2.834, 6.626, 24.433], [6.299, 4.94, 20.762], [8.345, 7.774, 19.896], [9.145, 0.45, 15.126], [4.219, 4.942, 18.489], [6.332, 9.066, 24.38], [8.082, 1.058, 22.607], [4.582, 6.305, 22.614], [2.933, -0.172, 20.692], [9.83, -0.06, 22.906], [4.572, 3.894, 20.314], [6.331, 6.624, 24.432], [9.832, 6.626, 24.431], [4.588, 9.029, 22.42], [4.579, 3.777, 22.424], [2.832, -0.06, 22.905], [6.947, 7.737, 17.639], [3.393, 1.062, 18.155], [1.081, 1.053, 22.622], [4.686, 0.612, 19.75], [4.584, 7.774, 24.005], [9.823, -0.148, 20.67], [2.832, 9.067, 24.374], [8.082, 2.524, 24.001], [0.886, 8.437, 16.761], [5.633, 2.387, 19.696], [8.082, 3.782, 22.419], [6.337, 1.373, 24.43], [8.081, 7.774, 24.006], [9.83, 3.818, 24.376], [6.334, -0.063, 22.904], [2.85, 5.204, 20.743], [10.217, 1.998, 16.063], [1.05, 5.14, 16.88], [6.402, 8.438, 19.48], [8.343, 5.162, 18.661], [1.082, 2.526, 24.009], [1.273, 9.784, 18.214], [2.833, 5.188, 22.91], [9.827, 9.067, 24.378], [5.504, 9.885, 18.306], [9.972, 9.343, 15.81], [2.992, 6.783, 14.756], [4.594, 4.807, 16.632], [7.266, 0.348, 15.731], [10.159, 5.466, 11.421], [7.033, 7.532, 14.893], [1.398, 3.308, 17.8], [2.834, 4.767, 15.797], [4.553, 0.331, 15.607], [4.512, 9.486, 12.984], [2.25, 6.884, 17.291], [0.502, 1.83, 19.727], [1.068, 5.344, 18.936], [8.786, 5.731, 13.816], [6.865, 6.67, 12.944], [9.532, 0.672, 18.088], [6.047, 9.063, 16.19], [10.363, 6.376, 13.136], [7.926, 6.182, 16.397], [2.805, -0.072, 14.119], [6.36, 4.436, 16.002], [6.215, 2.175, 14.988], [2.21, 1.129, 15.993]]}, "run_times": ["melt and quench of 2 cells with the learned potential PET-MAD, 64 runs (166 atoms): 3,038 to 5,411 s each on 4 vCPUs (AMD EPYC).", "r²SCAN relaxation, 128 runs (166 atoms): 117 to 782 s each on 16 vCPUs (AMD EPYC, Intel Xeon).", "HSE06 single point, 4 runs (166 atoms): 373 to 841 s each on 16 vCPUs (AMD EPYC, Intel Xeon)."]}